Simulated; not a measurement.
{"step": "SiF3N(CH3)2* → SiF2N(CH3)2* + F*", "face": "MnP-type RhSi(011)", "about": "Part of a network of reactions for the thermal atomic layer deposition of RhSi on itself. The slab was cut from the crystal at rev-vdW-DF2's lattice (a = 5.570, b = 3.107, c = 6.393 Å), and is 7.0 Å thick, with its lowest 50% of atoms held and Si outermost. In rev-vdW-DF2 it had the lowest surface energy of 38 endings of 9 low-index faces that aren't polar, each in its smallest cell, at chemical potentials midway between those of the film's equilibria with its two neighbouring solids. In rev-vdW-DF2's tests of this slab with Cl, CO and an adatom, a finer k-mesh than the energies' moved an energy of adsorption by up to 0.02 eV (1.2%), and more held layers by 0.05 eV (3.8%), where the percentages are of those energies' mean size. The film is taken to be this form of the crystal, though it may grow in another, or be amorphous.", "method": "Plane-wave PAW DFT in our DFT code. rev-vdW-DF2 made the structures and vibrations, from starts that learned potentials proposed, and r²SCAN+rVV10, optB88-vdW and RPBE are single points on those structures. optB88-vdW is close kin to rev-vdW-DF2, so their agreement shows little, and RPBE has no dispersion, so it binds large fragments too weakly. A star marks what is adsorbed. Each fragment is alone in its cell on a clean face, where a film that grows is crowded and rough. Energies are electronic, with no zero-point energy unless they say so. The slab is Rh48Si48, with its lowest 48 atoms held, in a cell of 1.58 nm² by 25 Å, with a dipole correction. Its k-mesh is 2×2 shifted for structures and 2×2 shifted for energies, which are extrapolated from a Gaussian smearing of 0.2 eV. Each energy had a search for lower electronic states. rev-vdW-DF2's also tested for a magnet, and the other methods have spin only where it found one. Wavenumbers are with the slab held still, so by the reduced mass the stretch of a bond to one of its atoms is too low, by up to about half where that atom is much the lighter. Reactants and products are each at their lowest found, and apart, from runs that aren't among those timed here. For a metal complex that any cycle doses, a whole silane, H2, O2, O3 and N2O, that is only among the forms in which it lands from the gas. Free molecules and solids were relaxed in rev-vdW-DF2 too, in cells and meshes of their own, and each method has one cutoff for them and the slab. Atoms count as bonded within 1.22 times the sum of their covalent radii plus 0.1 Å, and hollows of different stacking aren't told apart.", "search": "The learned potential PET-MAD began 18 scans and 40 guesses with the bonds half made, and refined the lowest, which it also tried at 24 other places. Another learned potential climbed from 32 copies of the lowest tops. DFT tried 2 of the lowest paths, and a lower one may exist. Moves between sites and conformers are taken to be faster than the step. One calculator jumped between all these structures, which is the likely cause of any warning on its trajectory's energy.", "known_errors": ["Against 15 barriers of small molecules on Ru, Rh, Ir and NiAl, derived from measurements (three are those of functionals that match molecular beams, one of them RPBE), the mean absolute error was 0.41 eV (46% of the mean size) in rev-vdW-DF2, 0.50 (55%) in r²SCAN+rVV10, 0.35 (39%) in optB88-vdW and 0.16 (18%) in RPBE. On average rev-vdW-DF2 put the 7 from the gas 0.56 eV (77%) too low, the 5 splittings on the surface 0.29 eV (31%) too low and the 3 recombinations 0.28 eV (22%) too high. In rev-vdW-DF2, 29 differences between them of over 0.2 eV (0.87 on average) were 58% off, and 86% had the right sign. So rev-vdW-DF2 missed our pass mark (0.2 eV and 25%, with differences under 50% off and 85% right in sign). RPBE met it. Trends between faces are barely tested. No measured case had a halogen, a precursor or a large ligand, or was on Mo or a silicide.", "A random 162 steps were searched again on PET-MAD alone, about three times as hard and from another seed. In rev-vdW-DF2 its top was over 0.1 eV lower (about 14% of a typical barrier) in 24, and that much higher in 11. Only 10 of the lower ones were converged saddles that lead to the products, and those were at most 0.5 eV lower.", "As a test of the program alone, VASP made r²SCAN+rVV10 single points on the same structures for 1099 steps of smaller fragments without spin. Its barriers differed from our DFT code's by a mean 0.004 eV (0.6% of their mean size), and by at most 0.03."], "outcome": "The top is a saddle that was converged on DFT's forces, with a negative curvature along its mode. DFT relaxations from its two sides gave the structures before and after it. Those could stop at 0.05 eV/Å, so either may be a shelf and no true minimum. The saddle's mode hardly changes the reacting Si–F distance, so it's mainly another motion, such as a turn, a slide or an approach to the slab.", "top_above_the_reactants_eV": {"rev-vdW-DF2": 0.24, "r²SCAN+rVV10": 0.25, "optB88-vdW": 0.28, "RPBE": 0.41, "range": "0.17 eV, 58% of their mean size (0.04 eV without RPBE)"}, "top_above_the_free_molecule_eV": {"rev-vdW-DF2": -0.65, "r²SCAN+rVV10": -0.84, "optB88-vdW": -0.68, "RPBE": 0.59, "range": "1.43 eV, 207% of their mean size (0.19 eV without RPBE)", "signs": "differ, but only by RPBE's"}, "reaction_energy_eV": {"rev-vdW-DF2": -1.36, "r²SCAN+rVV10": -1.42, "optB88-vdW": -1.31, "RPBE": -1.23, "range": "0.19 eV, 14% of their mean size (0.11 eV without RPBE)", "signs": "agree"}, "rates": {"about": "By transition-state theory, at kT/h over the highest in free energy of the top and the two sides, with no tunnelling, diffusion or count of equivalent paths. Where two fragments meet, a constant is per site, and is to be multiplied by both coverages. The adsorbate's atoms vibrate harmonically on a rigid slab, with imaginary modes and those under 50 cm⁻¹ raised to that, which understates the entropy of what is loosely bound.", "°C": [200, 300, 400], "forward": {"rev-vdW-DF2_zero_point_change_to_the_top_eV": -0.02, "rev-vdW-DF2_prefactor_over_the_top_at_300_°C_per_s": "1.2e+12", "log10_rate_constant_per_s": {"rev-vdW-DF2": [9.8, 10.2, 10.5], "r²SCAN+rVV10": [9.6, 10.1, 10.4], "optB88-vdW": [9.3, 9.8, 10.2], "RPBE": [8.0, 8.7, 9.2], "range": [1.8, 1.5, 1.3], "range_without_RPBE": [0.5, 0.4, 0.3]}}, "backward": {"rev-vdW-DF2_zero_point_change_to_the_top_eV": 0.0, "rev-vdW-DF2_prefactor_over_the_top_at_300_°C_per_s": "4.5e+12", "log10_rate_constant_per_s": {"rev-vdW-DF2": [-4.4, -1.4, 0.7], "r²SCAN+rVV10": [-5.2, -2.0, 0.1], "optB88-vdW": [-4.3, -1.4, 0.7], "RPBE": [-4.8, -1.8, 0.4], "range": [0.9, 0.6, 0.6], "range_without_RPBE": [0.9, 0.6, 0.6]}}, "from_the_gas": {"about": "Of an ideal gas that is trapped at every collision, and then either leaves or takes this step, on 15 sites a nm².", "collisions_per_site_and_s_at_10_Pa": [7100.0, 6500.0, 6000.0], "log10_chance_per_collision": {"rev-vdW-DF2": [-0.1, -0.6, -1.2], "r²SCAN+rVV10": [0.0, 0.0, -0.2], "optB88-vdW": [0.0, -0.4, -1.0], "RPBE": [-12.7, -11.4, -10.5], "range": [12.7, 11.4, 10.3], "range_without_RPBE": [0.1, 0.6, 1.0]}}}, "in_rev-vdW-DF2": {"apart": {"SiF3N(CH3)2*": "N to 1 Si", "SiF2N(CH3)2*": "N to 1 Si; Si to 1 Rh and 1 Si", "F*": "F to 1 Si"}, "along_the_path": {"before": {"eV_against_the_top_on_the_structures_mesh": -0.24, "parting_Si10–F11_Å": 1.58, "bonded": "N to 1 Si"}, "top": {"eV_against_the_top_on_the_structures_mesh": 0.0, "parting_Si10–F11_Å": 1.64, "bonded": "N to 1 Si; Si to 1 Rh"}, "after": {"eV_against_the_top_on_the_structures_mesh": -1.42, "parting_Si10–F11_Å": 3.18, "bonded": "N to 1 Si; Si to 1 Rh and 1 Si; F to 1 Si"}}, "at_the_top": {"bonds_to_the_slab_Å": {"N5–Si(s)": [1.94], "Si10–Rh(s)": [2.95]}, "own_bonds_Å": {"C1–N5": 1.5, "N5–C6": 1.5, "N5–Si10": 1.87, "Si10–F11": 1.64, "Si10–F12": 1.6, "Si10–F13": 1.63}, "bader_charge_e": -0.35, "bader_charges_e": {"C1": 0.26, "N5": -1.53, "C6": 0.26, "Si10": 2.99, "F11": -0.87, "F12": -0.87, "F13": -0.84}, "work_function_eV": {"clean": 4.84, "with_it": 4.58}, "d_band_centre_of_the_bonded_atoms_when_clean_eV": -2.06, "largest_move_of_a_slab_atom_Å": 0.13, "wavenumbers_cm-1": "64i 37 64 85 87 127 157 215 220 237 270 281 292 298 392 409 495 587 720 771 846 890 982 1077 1087 1157 1202 1378 1407 1418 1427 1444 1445 2921 2942 2998 3019 3031 3048", "structure_Å": "C1 0.00 0.00 2.57; H2 -0.40 -0.88 2.04; H3 -0.18 -0.09 3.65; H4 1.08 0.07 2.36; N5 -0.66 1.24 2.05; C6 -0.12 2.43 2.78; H7 0.94 2.54 2.51; H8 -0.66 3.33 2.46; H9 -0.24 2.28 3.86; Si10 -2.52 1.15 2.25; F11 -3.22 -0.33 2.23; F12 -3.34 2.51 2.08; F13 -2.43 1.19 3.88; Si(s) -0.51 1.40 0.12; Rh(s) -2.73 1.04 -0.69"}}, "notes": ["SiF3N(CH3)2* is taken as it lands from the gas, with no full bond from its Si to the slab. A form with one may be much lower, and may be the one in which it lands on another face.", "In RPBE the reactant lies above the free molecule at this structure, so that method's rates here mean little."], "run_times": ["a search for a fragment's poses with the learned potential PET-MAD (109 atoms): 1,010 s on 16 vCPUs (AMD EPYC).", "a search for a step's saddles with the learned potential PET-MAD (109 atoms): 2,258 s on 16 vCPUs (AMD EPYC).", "rev-vdW-DF2 search for a saddle and its ends in our DFT code, with the learned potential PET-MAD choosing the steps (109 atoms): 1,135 s on 16 vCPUs (AMD EPYC).", "rev-vdW-DF2 relaxation of a slab in our DFT code (96 atoms): 34 s on 16 vCPUs (AMD EPYC).", "rev-vdW-DF2 single point on a slab in our DFT code, with a search for lower electronic states, 3 runs (96 to 109 atoms): 30 to 412 s each on 16 vCPUs (AMD EPYC, Intel Xeon).", "r²SCAN+rVV10 single point on a slab in our DFT code, with a search for lower electronic states, 2 runs (96 to 109 atoms): 138 to 180 s each on 16 vCPUs (AMD EPYC).", "optB88-vdW single point on a slab in our DFT code, with a search for lower electronic states, 2 runs (96 to 109 atoms): 26 to 71 s each on 16 vCPUs (AMD EPYC, Intel Xeon).", "RPBE single point on a slab in our DFT code, with a search for lower electronic states, 2 runs (96 to 109 atoms): 19 to 58 s each on 16 vCPUs (AMD EPYC).", "searches for saddles and their ends with a learned potential, and not DFT (109 atoms): 17 s on one shared H100.", "rev-vdW-DF2 force constants of an adsorbate by finite differences in our DFT code, 3 runs (109 atoms): 529 to 700 s each on 16 vCPUs (AMD EPYC)."]}